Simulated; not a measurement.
{"formula": "Rb6AuH2Cl3", "space_group": "C2/m", "property": "electric field gradients and quadrupole couplings", "method": {"name": "r²SCAN+rVV10", "program": "dft", "known_error": "These runs use's own PAW data, which differ from the ground state's."}, "notes": ["The gradients are for atoms at rest. Vzz is the tensor's principal value of largest size. A coupling is the size of eQVzz/h, for the isotope's tabulated quadrupole moment Q (Stone, IAEA, INDC(NDS)-0833, 2021). A site's number counts its element's sites in the structure's order.", "Spin–orbit coupling is left out, which can move the gradients at and beside Au. In our tests it moved some heavy elements' by next to nothing, and Bi's in Bi₂Se₃ by over half.", "Our tests had no ²H.", "The remaining notes are on the crystal's structure and ground state.", "In our tests on compounds of Rh, Ir, Pd, Pt or Au with oxygen or a halogen, the gap in r²SCAN+rVV10 was typically 30 to 50% narrower than HSE06's, which may itself be too wide."], "caution": "Some of these results are doubtful; see the notes after them.", "values": {"sites": {"Rb1": {"Vzz_1e21_V_per_m2": -1.01, "asymmetry": 0.05, "isotope": "87Rb", "quadrupole_coupling_size_MHz": 3.26, "highest_NQR_line_MHz": 1.63}, "Rb2": {"Vzz_1e21_V_per_m2": -0.6, "asymmetry": 0.56, "isotope": "87Rb", "quadrupole_coupling_size_MHz": 1.92, "highest_NQR_line_MHz": 1.01}, "Rb3": {"Vzz_1e21_V_per_m2": 0.56, "asymmetry": 0.41, "isotope": "87Rb", "quadrupole_coupling_size_MHz": 1.8, "highest_NQR_line_MHz": 0.926}, "Au": {"Vzz_1e21_V_per_m2": 2.28, "asymmetry": 0.06, "Vzz_axis": "at 55° to its shortest bond (to Rb)", "isotope": "197Au", "quadrupole_coupling_size_MHz": 30.2, "highest_NQR_line_MHz": 15.1}, "H": {"Vzz_1e21_V_per_m2": -0.008, "asymmetry": 0.96, "isotope": "2H", "quadrupole_coupling_size_MHz": 0.0005, "highest_NQR_line_MHz": 0.0005}, "Cl1": {"Vzz_1e21_V_per_m2": 0.88, "asymmetry": 0.37, "isotope": "35Cl", "quadrupole_coupling_size_MHz": 1.73, "highest_NQR_line_MHz": 0.885}, "Cl2": {"Vzz_1e21_V_per_m2": 0.47, "asymmetry": 0.35, "isotope": "35Cl", "quadrupole_coupling_size_MHz": 0.936, "highest_NQR_line_MHz": 0.477}}}, "structure": {"cell": {"a": 19.87, "b": 4.55, "c": 9.191, "beta": 103.46}, "sites": [["Rb", "4i", 0.1716, 0, 0.0988], ["Rb", "4i", 0.1712, 0, 0.5736], ["Rb", "4i", 0.4924, 0, 0.7355], ["Au", "2a", 0, 0, 0], ["H", "4i", 0.3294, 0, 0.6599], ["Cl", "2c", 0, 0, 0.5], ["Cl", "4i", 0.3372, 0, 0.1694]], "relaxed_in": "r²SCAN+rVV10", "starting_structure": "a calculated one from the Alexandria database"}, "ground_state": {"method": "r²SCAN+rVV10", "program": "dft", "energy_above_hull_meV_per_atom": 44, "magnetic_order": "none"}, "notes_on_the_results": {"notes": ["By Löwdin's projections in the DFT code, Au's d orbitals hold 9.96 electrons, and dxy + dx²−y² − (dxz + dyz)/2 − dz² is 0.00, with z along the axis of Vzz. These counts move charge from anions to cations, so they compare only between sites with like neighbours, and to about 0.03 electron. A positive imbalance makes Vzz more positive, but uneven p orbitals, which aren't counted, often outweigh it.", "The gradient at Au is less sure than the known error says. Those of linear gold(I) were 11 to 38% too small, and those of square-planar gold(III) up to 1.9 mm/s off, most of all where the measured one is near zero.", "Where the asymmetry is near 1, Vzz's sign and axis say little."]}, "run_times": {"this_property": ["r²SCAN+rVV10 single point with electric field gradients (12 atoms, 96 k-points): 39 s on 4 vCPUs (Intel Xeon).", "r²SCAN+rVV10 single point (12 atoms, 96 k-points): 16 s on 16 vCPUs (Intel Xeon).", "Together these used 6.9 vCPU-minutes."]}}